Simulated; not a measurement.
{"formula": "HgCdSeS", "space_group": "R3m", "property": "band gap", "method": {"name": "HSE06, without phonons or spin–orbit coupling, but for the values that name the coupling", "program": "dft"}, "notes": ["The change that spin–orbit coupling makes to the gap is from HSE06 made self-consistent with it.", "In our tests on 16 gaps under 4 eV, HSE06 with the coupling was 0.2 eV narrower than measured on average, and it can be 1 eV narrower in an ionic crystal.", "The remaining notes are on the crystal's structure and ground state.", "The ground state's two gaps alone don't show whether spin–orbit coupling has inverted the bands."], "structure": {"cell": {"a": 4.24, "c": 20.781}, "sites": [["Hg", "3a", 0, 0, 0], ["Cd", "3a", 0, 0, 0.4918], ["Se", "3a", 0, 0, 0.6193], ["S", "3a", 0, 0, 0.1228]], "relaxed_in": "r²SCAN+rVV10", "starting_structure": "a calculated one from the Alexandria database"}, "values": {"band_gap_eV": 0.69, "gap_type": "direct", "valence_top_at": "Γ", "conduction_bottom_at": "Γ", "least_direct_gap_eV": 0.69, "band_gap_with_spin_orbit_eV": 0.58, "least_direct_gap_with_spin_orbit_eV": 0.58}, "ground_state": {"method": "r²SCAN+rVV10", "program": "dft", "energy_above_hull_meV_per_atom": 36, "band_gap_eV": 0.17, "band_gap_with_spin_orbit_eV": 0.09, "magnetic_order": "none"}, "notes_on_the_results": {"on_the_method": {"known_error": "In our tests on 27 semiconductors to which it gave under 1 eV, HSE06 missed the measured gap by 0.2 eV on average."}}, "run_times": {"this_property": ["HSE06 single point with band energies, 2 runs (4 atoms, 196 k-points): 22 s (bands at 1 k-point) and 44 s (bands at 3 k-points) on 16 vCPUs (AMD EPYC).", "HSE06+SOC single point with band energies, 2 runs (4 atoms, 196 k-points): 2.5 min (bands at 3 k-points) and 4.4 min (bands at 1 k-point) on 16 vCPUs.", "Together these used 2.1 vCPU-hours."]}}